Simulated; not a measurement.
{"formula": "Fr2NiSe2", "space_group": "Immm", "property": "band gap", "method": {"name": "HSE06, without phonons or spin–orbit coupling, but for the values that name the coupling", "program": "dft", "known_error": "In our tests on eight compounds of Cr, Fe, Co or Ni without moments, HSE06's gap was always wider than the measured one, by 0.5 to 2.3 eV, about as much as it lay above plain r²SCAN's."}, "notes": ["HSE06's band edges were sought on its k-mesh, at points where the ground state's bands lie at or near their edges, and where its own levels pointed to a narrower gap. So a place that symmetry doesn't fix is usually taken from those bands, and is only rough.", "The change that spin–orbit coupling makes to the gap is from HSE06 made self-consistent with it.", "Coordinates of k are in the reciprocal axes of the conventional cell.", "The remaining notes are on the crystal's structure and ground state.", "Nearly all the compounds of Fr from which the hull is built are copies of like elements' compounds, so a missing competing phase is likelier than usual."], "caution": "The crystal's structure or ground state is in some doubt; see the notes after the results.", "structure": {"cell": {"a": 3.701, "b": 7.819, "c": 10.903}, "sites": [["Fr", "4i", 0, 0, 0.3084], ["Ni", "2b", 0, 0.5, 0.5], ["Se", "4g", 0, 0.1939, 0]], "relaxed_in": "r²SCAN+rVV10", "starting_structure": "a guess, made by putting other elements into a structure that a learned potential had relaxed, and scaling its cell"}, "values": {"band_gap_eV": 2.02, "gap_type": "indirect", "valence_top_at": "Γ", "conduction_bottom_at": "near k = (0.25, 0.5, 0)", "least_direct_gap_eV": 2.46, "least_direct_gap_at": "Γ", "band_gap_with_spin_orbit_eV": 1.97, "least_direct_gap_with_spin_orbit_eV": 2.41}, "ground_state": {"method": "r²SCAN+rVV10", "program": "dft", "energy_above_hull_meV_per_atom": 45, "band_gap_eV": 0.72, "band_gap_with_spin_orbit_eV": 0.71, "magnetic_order": "none"}, "notes_on_the_results": {"notes": ["The remaining notes are on the crystal's structure and ground state.", "Another structure of this formula, one built by analogy with a form of Cs₂MnSe₂, in space group C2/m, lies 8 meV per atom below the crystal."]}, "run_times": {"this_property": ["HSE06 single point with band energies, 2 runs (5 atoms): 13 s (45 k-points, bands at 2 k-points) and 36 s (128 k-points, bands at 3 k-points) on 16 vCPUs (Intel Xeon).", "HSE06+SOC single point with band energies (5 atoms, 45 k-points, bands at 2 k-points): 6.6 min on 32 vCPUs (Intel Xeon).", "Together these used 3.7 vCPU-hours."]}}